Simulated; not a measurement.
{"material": "amorphous SiO₂/largely crystalline HfO₂ with an oxide layer of 50% V and 50% Zr", "family": "dipole layers between amorphous silica and largely crystalline hafnia", "design": {"dopant": "V", "codopant": "Zr", "share": 50}, "added_cations_1e14_per_cm2": {"V": 3.63, "Zr": 3.63}, "method": "Learned potentials made this structure. NEP89 quenched the two films, and PET-MAD relaxed them, and then, with every mass set to 25 u, melted the middle of the stack at 5000 K, held it at 3200 K for 4.5 ps, cooled it to 1400 K in 9 ps and then to 100 K, and relaxed it. r²SCAN at 500 eV (PAW, Γ point, dipole correction) then relaxed it for up to 12 steps, towards 0.12 eV/Å. Atoms tagged 0 stayed where the potentials put them, and those tagged 2 moved as one body. The undoped stacks' and crystalline oxides' values were calculated beforehand in the DFT code, with the same PAW files. A threshold shift is the vacuum step of a blank, which is the same stack with a layer of HfO₂, less this stack's.", "check_against_measurements": "This method missed its check: for six elements, differences between mean shifts were 0.32 V off, where 0.25 was allowed and predicting no change gives 0.44. That supports a large change's direction, and not its size. The other quantities are unchecked. No measured shift was compared for V. No measured shift was compared for Zr.", "limits": "There is no silicon channel, gate metal or fixed charge, and the layer was put at the interface by hand. The potentials have no explicit long-range electrostatics. PET-MAD's energies favour large dipoles more than r²SCAN's do, so it probably exaggerates differences between layers. The slab's free faces can set its gap. The melt's height is fixed by an assumed volume for each oxide, which the added thickness mostly repeats.", "note": "This is one small glass. Its step scatters from glass to glass by 0.6 to 1.2 V, depending on the layer, so only the mean of many is a prediction. A state's shares are as the DFT code divides it among the atoms, and another division would give other shares.", "zero_of_the_shifts": "The blank only adds HfO₂ to HfO₂, which should shift nothing, yet its vacuum step lies 0.26 ± 0.05 V from that of the stack with no layer, for an unknown cause. So the zero of these shifts is unsure by about that much, and those from the blank were mostly more negative than the measured ones. This layer's mean shift is negative from the blank and positive from the stack with no layer, so the calculation doesn't show which way it moves a threshold.", "threshold_shift_of_all_cells_V": {"mean": -0.211, "standard_error": 0.069, "cells": 127, "mean_from_the_stack_with_no_layer": 0.052}, "r2SCAN": {"vacuum_step_hafnia_less_silica_eV": -1.316, "slab_gap_eV": 1.943, "highest_filled_state_shares": {"Si": 0.0, "O": 0.95, "Hf": 0.05, "V": 0.0, "Zr": 0.0}, "lowest_empty_state_shares": {"Si": 0.01, "O": 0.24, "Hf": 0.0, "V": 0.73, "Zr": 0.01}, "threshold_shift_V": -0.601, "largest_force_left_eV_per_angstrom": 0.091, "dopants": {"V": {"effective_coordination_number": 3.96, "oxygen_bond_angstrom": 1.721, "share_of_its_oxygens_on_Si": 0.19, "share_of_its_oxygens_on_Hf": 0.56}, "Zr": {"effective_coordination_number": 5.44, "oxygen_bond_angstrom": 2.093, "share_of_its_oxygens_on_Si": 0.17, "share_of_its_oxygens_on_Hf": 0.74}}, "Si_O_Si_bridges": 45, "oxygens_on_one_Si": 6, "O_O_bonds": 0}, "structure_from_the_learned_potentials": {"cell_angstrom": [10.5, 10.5, 30.0], "elements": "Si Si O O Si O Si O O O O O Si O O O Si O O O O Si O O Si O O O O O Si O O O O O O Si O O Si O O O Si O O O O O O Si O Si O O O Si O Si Si O Si Si Si Si Si O Si O Si O O O O Hf O Hf O O Hf O O Hf Hf Hf O Hf Hf O Hf O O O O O O O O Hf Hf O O O Hf Hf O Hf O O O O O Hf O O Hf Hf O O O Hf O O O O O Hf O O O Hf Hf O O O O Hf Hf Hf O O O O O O O O O O O V V O O O V O O O O O Zr O V O Zr O Zr Zr", "tags": "11101100101010010100111100111001100011101110011100100000011110100000011022212222111112112111122221212221221222112112221111211121112221221121212111111111111111111111111111", "positions_angstrom": [[8.548, 6.186, 12.818], [0.455, 5.037, 11.675], [9.618, 7.916, 10.035], [8.092, 8.083, 7.96], [0.188, 2.744, 9.332], [7.26, 6.175, 13.851], [3.524, 4.917, 7.985], [3.116, 3.634, 7.041], [1.774, 8.81, 9.995], [4.098, 6.416, 5.493], [4.091, 3.002, 11.522], [0.769, 2.7, 6.064], [0.495, 8.219, 10.837], [2.774, 8.664, 6.463], [2.64, 6.227, 7.626], [7.605, 1.476, 9.932], [5.498, 5.743, 6.126], [0.351, 4.07, 10.329], [1.29, 6.825, 5.538], [4.812, 10.078, 6.057], [4.07, 5.471, 12.151], [4.412, 4.488, 10.926], [6.557, 5.755, 19.332], [3.248, 0.587, 10.847], [6.309, 0.128, 6.252], [5.06, 5.32, 7.632], [2.059, 6.913, 14.491], [0.048, 3.103, 15.057], [3.49, 4.682, 9.591], [6.863, 2.955, 7.695], [2.055, 2.389, 7.02], [5.111, 1.908, 9.405], [8.454, 7.69, 18.519], [10.346, 6.828, 7.879], [1.585, 2.335, 8.579], [8.13, 5.674, 8.973], [0.19, 9.613, 11.73], [7.224, 0.482, 11.177], [5.799, 1.007, 11.788], [6.619, 6.899, 6.07], [10.146, 0.684, 11.666], [10.311, 1.41, 10.202], [6.049, 7.132, 9.772], [3.594, 10.123, 8.492], [2.75, 7.057, 6.232], [3.019, 9.463, 15.716], [6.007, 4.6, 10.481], [6.904, 9.467, 10.696], [6.418, 1.572, 5.492], [9.166, 7.465, 5.638], [8.56, 0.56, 12.084], [3.431, 10.082, 6.886], [10.021, 4.987, 6.127], [7.791, 7.989, 6.352], [2.642, 0.963, 6.522], [6.151, 4.342, 5.518], [6.517, 0.387, 7.837], [5.774, 8.311, 10.845], [0.846, 6.646, 11.372], [3.14, 9.694, 9.976], [4.54, 1.587, 10.9], [9.66, 3.036, 8.047], [6.969, 5.852, 10.135], [9.029, 7.041, 8.799], [10.364, 6.546, 6.268], [6.956, 3.012, 6.062], [6.589, 1.735, 8.722], [8.534, 3.008, 5.665], [9.867, 3.431, 6.473], [5.52, 3.645, 17.182], [6.129, 7.401, 13.836], [7.341, 9.453, 5.799], [5.942, 7.357, 24.501], [8.335, 9.106, 22.494], [3.135, 0.356, 24.449], [6.484, 7.429, 18.141], [5.613, 2.107, 22.69], [9.752, 0.353, 22.98], [5.942, 0.357, 24.502], [3.085, 9.108, 22.492], [8.432, 2.311, 20.397], [9.242, 7.276, 20.842], [9.564, 3.878, 20.863], [3.08, 1.668, 20.302], [9.994, 4.092, 17.075], [7.086, 9.106, 24.079], [5.515, 4.325, 14.679], [7.905, 1.536, 17.413], [4.5, 7.357, 22.975], [3.489, 5.526, 16.161], [4.261, 9.162, 19.862], [3.482, 1.647, 16.422], [0.975, 0.548, 16.985], [5.613, 5.606, 22.689], [3.084, 2.108, 22.492], [0.693, 0.353, 24.505], [3.084, 5.61, 22.493], [8.693, 10.482, 18.38], [8.383, 3.858, 24.454], [3.119, 5.715, 20.357], [1.838, 5.604, 24.08], [5.942, 3.858, 24.503], [0.363, 9.105, 22.692], [9.519, 5.319, 18.637], [7.087, 5.606, 24.08], [1.838, 2.104, 24.08], [9.968, 5.75, 15.954], [7.087, 2.106, 24.08], [0.692, 3.855, 24.508], [3.133, 3.856, 24.448], [4.407, 8.06, 18.006], [1.153, 1.823, 20.043], [8.334, 2.108, 22.495], [3.265, 3.692, 17.036], [1.4, 6.362, 19.804], [3.134, 7.357, 24.451], [9.75, 7.354, 22.98], [4.501, 3.858, 22.976], [0.064, 9.006, 19.43], [4.149, 7.368, 20.777], [4.606, 0.388, 20.865], [8.337, 5.477, 20.355], [0.362, 5.604, 22.693], [9.291, 0.443, 20.791], [6.615, 6.057, 16.583], [7.836, 6.379, 11.391], [0.362, 2.105, 22.695], [0.082, 7.176, 18.608], [4.125, 3.851, 20.894], [9.459, 2.405, 18.394], [0.694, 7.354, 24.504], [1.839, 9.103, 24.079], [9.75, 3.854, 22.981], [2.653, 10.291, 19.338], [8.383, 7.357, 24.454], [8.384, 0.355, 24.452], [7.058, 3.796, 20.721], [3.289, 7.53, 16.311], [4.502, 0.358, 22.977], [8.48, 9.104, 20.095], [5.613, 9.107, 22.689], [6.41, 8.882, 19.707], [8.334, 5.609, 22.495], [3.912, 5.083, 18.666], [5.731, 7.739, 12.335], [0.329, 1.81, 12.652], [9.529, 4.912, 12.502], [2.638, 3.561, 14.808], [1.376, 3.802, 17.488], [3.887, 2.525, 18.751], [4.775, 7.148, 14.685], [1.176, 2.781, 13.931], [6.486, 4.457, 16.005], [4.275, 8.765, 10.584], [1.33, 7.541, 17.044], [1.52, 4.407, 12.782], [7.804, 9.431, 15.597], [6.818, 2.034, 18.991], [1.87, 1.153, 14.414], [7.784, 0.639, 15.591], [9.559, 7.307, 13.396], [6.986, 8.754, 14.231], [0.139, 7.305, 15.082], [6.76, 8.996, 16.818], [2.358, 0.528, 15.935], [8.021, 3.455, 16.369], [5.524, 3.802, 19.335], [9.393, 8.811, 15.792], [3.317, 5.336, 14.008], [0.375, 0.434, 18.901]]}, "structure_after_r2SCAN": {"cell_angstrom": [10.5, 10.5, 30.0], "elements": "Si Si O O Si O Si O O O O O Si O O O Si O O O O Si O O Si O O O O O Si O O O O O O Si O O Si O O O Si O O O O O O Si O Si O O O Si O Si Si O Si Si Si Si Si O Si O Si O O O O Hf O Hf O O Hf O O Hf Hf Hf O Hf Hf O Hf O O O O O O O O Hf Hf O O O Hf Hf O Hf O O O O O Hf O O Hf Hf O O O Hf O O O O O Hf O O O Hf Hf O O O O Hf Hf Hf O O O O O O O O O O O V V O O O V O O O O O Zr O V O Zr O Zr Zr", "tags": "11101100101010010100111100111001100011101110011100100000011110100000011022212222111112112111122221212221221222112112221111211121112221221121212111111111111111111111111111", "positions_angstrom": [[8.494, 6.009, 12.789], [0.433, 4.961, 11.659], [9.62, 7.909, 10.03], [8.092, 8.083, 7.96], [0.18, 2.704, 9.318], [7.154, 5.898, 13.737], [3.524, 4.917, 7.985], [3.116, 3.634, 7.041], [1.78, 8.768, 10.008], [4.098, 6.416, 5.493], [4.091, 2.969, 11.514], [0.769, 2.7, 6.064], [0.496, 8.172, 10.837], [2.774, 8.664, 6.463], [2.64, 6.227, 7.626], [7.597, 1.444, 9.93], [5.498, 5.743, 6.126], [0.362, 4.018, 10.309], [1.29, 6.825, 5.538], [4.812, 10.078, 6.057], [4.066, 5.413, 12.145], [4.417, 4.45, 10.908], [6.459, 5.368, 19.273], [3.243, 0.56, 10.843], [6.309, 0.128, 6.252], [5.06, 5.32, 7.632], [2.014, 6.707, 14.472], [-0.014, 3.024, 15.001], [3.488, 4.667, 9.586], [6.863, 2.955, 7.695], [2.055, 2.389, 7.02], [5.11, 1.902, 9.403], [8.343, 7.321, 18.447], [10.346, 6.828, 7.879], [1.585, 2.335, 8.579], [8.13, 5.674, 8.973], [0.178, 9.558, 11.734], [7.215, 0.44, 11.166], [5.793, 0.972, 11.776], [6.619, 6.899, 6.07], [10.13, 0.622, 11.614], [10.294, 1.344, 10.148], [6.039, 7.1, 9.758], [3.594, 10.123, 8.492], [2.75, 7.057, 6.232], [3.032, 9.254, 15.609], [6.013, 4.569, 10.476], [6.898, 9.414, 10.721], [6.418, 1.572, 5.492], [9.166, 7.465, 5.638], [8.556, 0.511, 12.062], [3.431, 10.082, 6.886], [10.021, 4.987, 6.127], [7.791, 7.989, 6.352], [2.642, 0.963, 6.522], [6.151, 4.342, 5.518], [6.517, 0.387, 7.837], [5.762, 8.264, 10.848], [0.796, 6.587, 11.381], [3.139, 9.67, 9.97], [4.538, 1.555, 10.891], [9.66, 3.036, 8.047], [6.964, 5.828, 10.122], [9.029, 7.041, 8.799], [10.364, 6.546, 6.268], [6.956, 3.012, 6.062], [6.589, 1.735, 8.722], [8.534, 3.008, 5.665], [9.867, 3.431, 6.473], [5.458, 3.37, 17.15], [6.07, 7.161, 13.778], [7.341, 9.453, 5.799], [5.76, 6.928, 24.466], [8.152, 8.677, 22.459], [2.952, -0.073, 24.413], [6.385, 7.065, 18.109], [5.431, 1.678, 22.655], [9.569, -0.076, 22.944], [5.759, -0.072, 24.466], [2.903, 8.679, 22.456], [8.305, 1.889, 20.361], [9.072, 6.868, 20.818], [9.425, 3.442, 20.837], [2.972, 1.304, 20.246], [9.907, 3.751, 17.099], [6.904, 8.677, 24.043], [5.428, 4.05, 14.636], [7.812, 1.213, 17.375], [4.318, 6.928, 22.939], [3.4, 5.295, 16.146], [4.141, 8.755, 19.847], [3.45, 1.42, 16.318], [0.982, 0.248, 16.964], [5.431, 5.177, 22.654], [2.902, 1.679, 22.457], [0.51, -0.076, 24.469], [2.902, 5.181, 22.457], [8.63, 10.17, 18.309], [8.2, 3.428, 24.418], [2.929, 5.306, 20.314], [1.656, 5.175, 24.044], [5.759, 3.429, 24.468], [0.18, 8.676, 22.656], [9.395, 4.911, 18.669], [6.905, 5.177, 24.044], [1.655, 1.675, 24.044], [10.019, 5.662, 16.323], [6.904, 1.676, 24.044], [0.51, 3.426, 24.472], [2.951, 3.427, 24.412], [4.33, 7.733, 17.978], [1.048, 1.425, 19.983], [8.152, 1.679, 22.46], [3.202, 3.43, 16.99], [1.276, 5.967, 19.617], [2.952, 6.928, 24.415], [9.568, 6.925, 22.944], [4.319, 3.428, 22.94], [-0.065, 8.565, 19.344], [3.985, 6.943, 20.731], [4.458, -0.013, 20.83], [8.204, 5.065, 20.336], [0.18, 5.175, 22.657], [9.177, 0.02, 20.758], [6.576, 5.75, 16.505], [7.848, 6.368, 11.367], [0.179, 1.676, 22.659], [-0.06, 6.765, 18.407], [3.961, 3.419, 20.847], [9.346, 2.108, 18.335], [0.512, 6.925, 24.469], [1.656, 8.674, 24.043], [9.568, 3.425, 22.945], [2.527, 9.89, 19.296], [8.201, 6.928, 24.419], [8.201, -0.074, 24.417], [6.924, 3.386, 20.692], [3.238, 7.319, 16.266], [4.319, -0.071, 22.941], [8.391, 8.688, 20.052], [5.43, 8.678, 22.653], [6.307, 8.476, 19.697], [8.152, 5.18, 22.459], [3.81, 4.73, 18.652], [5.674, 7.643, 12.317], [0.335, 1.744, 12.575], [9.477, 4.76, 12.416], [2.617, 3.328, 14.728], [1.308, 3.484, 17.423], [3.784, 2.158, 18.683], [4.727, 6.896, 14.638], [1.137, 2.643, 13.906], [6.421, 4.149, 15.949], [4.278, 8.745, 10.568], [1.335, 7.412, 17.001], [1.482, 4.333, 12.779], [7.76, 9.127, 15.628], [6.7, 1.652, 18.942], [1.701, 0.964, 14.411], [7.714, 0.328, 15.548], [9.495, 7.049, 13.505], [7.002, 8.435, 14.248], [0.13, 7.089, 15.141], [6.682, 8.686, 16.822], [2.321, 0.29, 15.863], [7.958, 3.164, 16.287], [5.409, 3.423, 19.308], [9.372, 8.559, 15.857], [3.285, 5.149, 13.972], [0.345, -0.015, 18.855]]}, "run_times": ["melt and quench of 2 cells with the learned potential PET-MAD, 64 runs (170 atoms): 2,926 to 6,431 s each on 4 vCPUs (AMD EPYC, Intel Xeon).", "r²SCAN relaxation, 128 runs (170 atoms): 110 to 1,240 s each on 16 vCPUs (AMD EPYC, Intel Xeon).", "HSE06 single point, 3 runs (170 atoms): 637 to 2,384 s each on 16 vCPUs (AMD EPYC, Intel Xeon)."]}